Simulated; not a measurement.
{"formula": "V11Co", "space_group": "Immm", "property": "magnetic ground state among collinear orders", "method": {"name": "r²SCAN", "program": "dft", "known_error": "On metals of V to Ni other than oxides and halides in our tests, it told rightly whether a magnet has a net moment or is an antiferromagnet in 82 of 96, made strong magnets' net moments 14% too large on average, and gave moments to 13 of 22 that have no magnetic order. Its competing phases and elements may have used any of our builds. Put on one zero, their energies agreed within 0.13 meV per atom in nine of ten, but about one magnetic run in fifty ended in another state."}, "notes": ["The moments are spins alone, and a site's is that within a sphere whose radius is about 0.4 of its atom's shortest bond.", "A label such as V1 counts that element's sites, in the structure's order.", "Moments that are too large can reverse the polarisation's sign, as they do in iron.", "r²SCAN puts the magnetic metals Cr, Fe and Co too low in energy beside many of their compounds, so one that has been made can seem unstable, most of all where that element is among its competing phases.", "In our tests r²SCAN made most magnetic metals' net moments too large, a few by over half. A weak moment can be several times too large, and even a large one may not be real."], "caution": "Some of these results are doubtful; see the notes after them.", "structure": {"cell": {"a": 4.244, "b": 5.924, "c": 12.317}, "sites": [["V", "2a", 0, 0, 0], ["V", "4h", 0, 0.2467, 0.5], ["V", "4i", 0, 0, 0.3326], ["V", "4j", 0.5, 0, 0.1642], ["V", "8l", 0, 0.2507, 0.1656], ["Co", "2d", 0.5, 0, 0.5]], "relaxed_in": "r²SCAN", "starting_structure": "a guess, made by putting other elements into another crystal's structure, and relaxing or resizing it with learned potentials"}, "values": {"magnetic_order": "ferrimagnetic", "kind_of_order_is_decided_in_this_method": false, "net_moment_μB_per_formula_unit": 0.64, "magnetisation_T": 0.048, "site_moments_μB": {"V1": 0.17, "V2": 0.11, "V4": 0.08, "V5": 0.11, "Co": -0.69}, "spin_polarisation_at_fermi_level_percent": -3, "list_of_orders": [{"order": "parallel spins on Co", "energy_meV_per_magnetic_atom": 0}, {"order": "spins opposed in none of the Co–V1 pairs at 2.97 Å, all of the V1–V1 pairs at 4.24 Å, all of the Co–Co pairs at 4.24 Å, none at 5.93 Å and half at 7.15 Å (0.3 μB on V)", "energy_meV_per_magnetic_atom": 0.1}, {"order": "spins opposed in none of the Co–Co pairs at 4.24 Å, none at 5.93 Å and all at 7.15 Å (no moment on V)", "energy_meV_per_magnetic_atom": 2.8}]}, "ground_state": {"method": "r²SCAN", "program": "dft", "energy_above_hull_meV_per_atom": 7}, "notes_on_the_results": {"notes": ["By their coarse meshes of k-points, the list's energies can be several meV off.", "The polarisation is averaged over about 0.1 eV, and is negative since it favours the minority spin.", "The magnetic order is undecided, since the lowest states are too close to rank with confidence. One of them has opposed spins and no net moment, and the values are for another. The largest moments, on Co, are outweighed by an opposed spin that is spread over the other atoms and between them. DFT often gives a metal weak moments that the real one lacks, so this one's may not be real.", "This is the lowest state found from 17 collinear starts. The list's distances and energies, per Co, are from rougher runs with fewer k-points, on the structure relaxed from parallel spins. With the two compared states relaxed and with the full k-points, the best other state whose large spins aren't parallel lies 2.0 meV per Co higher. The list leaves out further states, from +4.9 up."]}}